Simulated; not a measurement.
{"formula": "Bi2Mg4O9", "space_group": "P-3c1", "property": "point defect", "of": {"defect": "Bi on Mg's site", "site": ["Mg", "4d", "1/3", "2/3", 0.0166]}, "method": {"name": "DD-RSH-CAM supercell at one k-point, with the atoms held where r²SCAN left them after a search in PBEsol, and corrected for its size", "program": "VASP 6.6.1, with our DFT code for the band gap and the permittivities, and pydefect 0.10.1 for the correction", "known_error": "This sort of defect wasn't checked systematically, but donors' levels deeper than 0.1 eV were 0.4 eV from measured ones on average, and anion vacancies' 0.2 eV."}, "notes": ["Charges from +3 to +1 were calculated, in a supercell of 120 atoms whose images lie 10.6 Å apart. There, at one mean-value k-point, away from Γ, VASP relaxed twelve defect structures with PBEsol, and then, with r²SCAN, the best at each charge that the defect held. A relaxation stops, often at its first step in the second functional, once it is predicted to gain under 4 meV more in the first or 8 meV in the second, and that gain is counted. One that runs out of steps may have up to 50 meV left. The size correction (after Kumagai and Oba) uses a static permittivity of 9.8 to 13.7 by axis. Of two sites it is on the one that is lowest at a charge of +3, by 0.42 eV in PBEsol. Its other charges were started only there, and on another site its levels may differ.", "Only the nearest neighbours are listed, so longer bonds may be left out.", "The remaining notes are on the crystal's structure and ground state.", "The gap in r²SCAN is typically 20 to 30% too narrow, by our tests."], "caution": "Some of these results are doubtful; see the notes after them.", "values": {"host_band_gap_eV": 4.0, "stable_charges": [3, 2, 1, 0], "further_charges_may_be_stable": true, "transition_levels": [{"charges": "+3/+2", "above_valence_band_eV": 2.3, "below_conduction_band_eV": 1.7}, {"charges": "+2/+1", "above_valence_band_eV": 2.41, "below_conduction_band_eV": 1.59}, {"charges": "+1/0", "above_valence_band_eV": 3.96, "below_conduction_band_eV": 0.04, "kind": "shallow donor"}]}, "structure": {"cell": {"a": 5.287, "c": 14.23}, "sites": [["Bi", "4c", 0, 0, 0.1406], ["Mg", "4d", "1/3", "2/3", 0.0166], ["Mg", "4d", "1/3", "2/3", 0.3124], ["O", "6f", 0.2966, 0, 0.25], ["O", "12g", 0.0298, 0.3704, 0.9163]], "relaxed_in": "r²SCAN", "starting_structure": "a calculated one from the Alexandria database"}, "ground_state": {"method": "r²SCAN", "program": "our DFT code", "energy_above_hull_meV_per_atom": 0, "magnetic_order": "none"}, "notes_on_the_results": {"notes": ["VASP then ran DD-RSH-CAM on three of the defect's structures and on the perfect cell, with the atoms held. Those are the states that were stable in r²SCAN or might become so, and the hybrid hasn't tested any other charge. The valence-band top is the perfect cell's highest level, moved by r²SCAN's step from its k-point to the true top, and the gap of 4.0 eV is DD-RSH-CAM's by our DFT code. These values leave out spin–orbit coupling, which widens the ground state's gap by 0.04 eV. DD-RSH-CAM's share of exact exchange falls from 100% at short range to 23% at long range, which is the inverse of the crystal's electronic permittivity, and is half way between at 0.4 Å.", "As the Fermi level rises through the gap, the defect's charge goes from +3 to +2, then +1, then 0. (+3/+2) lies 2.30 eV above the valence-band top and 1.70 eV below the conduction-band bottom. (+2/+1) lies 2.41 eV above the valence-band top and 1.59 eV below the conduction-band bottom. (+1/0) is shallow: no supercell had that charge, and a hydrogen-like model with a calculated band mass of 0.33 free-electron masses binds it by roughly 0.038 eV. No negative state was found to be stable in the gap.", "Counting from the valence-band top, the study from r²SCAN's energies, in HSE06's gap of 2.8 eV, has (+3/+2) at 1.60 eV; (+2/+1) at 1.81 eV; (+1/0) shallow, about 0.038 eV from the conduction-band bottom by a hydrogen-like model. That puts (+3/+2) 1.25 eV and (+2/+1) 1.04 eV below HSE06's conduction-band bottom.", "At a charge of +3, it has 6 O at 2.09 to 2.13 Å, where Mg had 6 O at 2.06 to 2.13 Å. At a charge of +2, with one unpaired electron and 84% of the atoms' spin on six O and one Bi, it has 6 O at 2.18 to 2.22 Å, where Mg had 6 O at 2.06 to 2.13 Å. At a charge of +1, it has 6 O at 2.24 to 2.30 Å, where Mg had 6 O at 2.06 to 2.13 Å.", "At a charge of +3, DD-RSH-CAM leaves a force of 0.8 eV/Å, net of any in the perfect cell, on an atom, so that state might gain up to some tenths of an eV by relaxing.", "No run was made at a charge of 0, so a deeper state there isn't ruled out. No run was made at a negative charge, since the search stops where PBEsol shows no level of the defect's own for more electrons, so such a state isn't ruled out. No search was made for a distortion that traps its electron on the host's atoms, and one so light is taken to stay free.", "A shallow level's depth isn't the hybrid's own, since the model takes its mass and permittivity from the study in r²SCAN. The charge +2 is stable by only 0.06 eV, which is within this method's error, so it may not be stable at all. In our tests on nine oxides of Zn, Cd or main-group metals, DD-RSH-CAM's gap was always wider than the measured one, by 0.7 eV on average. So this gap may be too wide, and levels may lie nearer one edge or both than is given."]}, "run_times": {"this_property": ["Our DFT code, r²SCAN DFPT permittivity and Born charges with their ground state (30 atoms, 50 k-points, further k-points of its own for the field's response): 38 s on 16 vCPUs (AMD EPYC).", "Our DFT code, RPA@r²SCAN dielectric matrix at one q-point with its ground state (30 atoms, 4 k-points, 1,437 empty bands, 150 eV screening cutoff): 47 s on 16 vCPUs (AMD EPYC).", "Our DFT code, DD-RSH-CAM single point (30 atoms, 36 k-points): 70 s on 16 vCPUs (AMD EPYC).", "Our DFT code, DD-RSH-CAM's screened stand-in single point with band energies (30 atoms, 36 k-points, bands at 1 k-point): 75 s on 16 vCPUs (AMD EPYC).", "Our DFT code, HSE06 single point with band energies (30 atoms, 36 k-points, bands at 1 k-point): 78 s on 16 vCPUs (AMD EPYC).", "Our DFT code, r²SCAN single point with band energies (30 atoms, 72 k-points, bands at 4 k-points): 20 s on 4 vCPUs (AMD EPYC).", "Our DFT code, r²SCAN DFPT Γ-point phonons, permittivity and Born charges with their ground state (30 atoms, 50 k-points, further k-points of its own for the field's response): 2.0 min on 16 vCPUs (AMD EPYC).", "pydefect, finite-size charge corrections, 18 runs: 2 to 3 s each on 4 vCPUs (AMD EPYC), summing to 42 s.", "Its runs, timed or not, include those on the perfect crystal, and the semilocal search for the defect's structures."]}}